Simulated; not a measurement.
{"formula": "Ti5Au2Al", "space_group": "I4/mmm", "property": "magnetic ground state among collinear orders", "method": {"name": "r²SCAN", "program": "dft", "known_error": "On metals with no moment on V to Ni or in an f shell in our tests, it told rightly whether a magnet has a net moment or is an antiferromagnet in 4 of 7, gave moments to 7 of 18 that have no magnetic order, and made weak magnets' moments several times too large. Its competing phases and elements may have used any of our builds. Put on one zero, their energies agreed within 0.13 meV per atom in nine of ten, but about one magnetic run in fifty ended in another state."}, "notes": ["The moments are spins alone, and a site's is that within a sphere whose radius is about 0.4 of its atom's shortest bond.", "A label such as Ti1 counts that element's sites, in the structure's order.", "The values with spin–orbit coupling rest on a further run, with no atom moved and the spins started along c. All the others leave it out.", "r²SCAN can give a metal moments that are too large, or that the real one lacks, and can choose the wrong order."], "caution": "Some of these results are doubtful; see the notes after them.", "values": {"magnetic_order": "antiferromagnetic", "kind_of_order_is_decided_in_this_method": false, "net_moment_μB_per_formula_unit": 0.0, "site_moments_μB": {"Ti1": [0.39, -0.39], "Ti2": [0.55, -0.55]}, "with_spin_orbit": {"sizes_of_spin_moments_μB": {"Ti": {"from": 0.4, "to": 0.54}}}, "without_it_on_the_same_k_points": {"sizes_of_spin_moments_μB": {"Ti": {"from": 0.4, "to": 0.53}}}, "list_of_orders": [{"order": "the ground state's order (spins opposed in all of the Ti1–Ti2 pairs at 2.87 Å, none of the Ti2–Ti2 pairs at 2.87 Å, none at 4.06 Å and all at 4.08 Å)", "energy_meV_per_magnetic_atom": -2.3}, {"order": "spins opposed in all of the Ti1–Ti2 pairs at 2.87 Å, none of the Ti2–Ti2 pairs at 2.87 Å, none at 4.06 Å and none at 4.08 Å", "energy_meV_per_magnetic_atom": 0}, {"order": "spins opposed in half of the Ti2–Ti2 pairs at 2.87 Å, all at 4.06 Å and all at 4.08 Å (0.5 μB on only 4/5 of the Ti)", "energy_meV_per_magnetic_atom": 13.9}]}, "structure": {"cell": {"a": 4.061, "c": 16.283}, "sites": [["Ti", "2a", 0, 0, 0], ["Ti", "8g", 0, 0.5, 0.1246], ["Au", "4e", 0, 0, 0.2558], ["Al", "2b", 0, 0, 0.5]], "relaxed_in": "r²SCAN", "starting_structure": "a calculated one from the Alexandria database"}, "ground_state": {"method": "r²SCAN", "program": "dft", "energy_above_hull_meV_per_atom": 78}, "notes_on_the_results": {"notes": ["By their coarse meshes of k-points, the list's energies can be several meV off.", "The magnetic order is undecided, since the lowest states are too close to rank with confidence. One of them has a net moment of 2.1 μB per formula unit, and the values are for another. Spins are opposed in all of the Ti1–Ti2 pairs at 2.87 Å and in none of the Ti2–Ti2 pairs at 2.87 Å. The spins form alternating (001) layers, 2.0 to 4.1 Å apart.", "This is the lowest state found from 15 collinear starts. The list's distances and energies, per Ti, are from rougher runs with fewer k-points, on the structure relaxed from parallel spins. With the full k-points, and relaxed only where that promised a gain, this state lies 3.1 meV per Ti below the state that parallel spins led to. Relaxing this order promised next to no gain, so its structure is the one to which the parallel start relaxed. Some spins of a parallel start turned over by themselves, so there is no relaxed parallel state to compare with. The list leaves out further states, from +14.9 up."]}}